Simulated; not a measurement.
{"fragment": "SiF3I", "formula": "SiF3I", "face": "NiSi(010)", "about": "Part of a network of reactions for the thermal atomic layer deposition of NiSi on itself. The slab was cut from the crystal at rev-vdW-DF2's lattice (a = 5.156, b = 3.364, c = 5.600 Å), and is 6.7 Å thick, with its lowest 40% of atoms held and Ni and Si outermost. In rev-vdW-DF2 its surface energy is 16% above that of the lowest face that was tried, (111), at chemical potentials midway between those of the film's equilibria with its two neighbouring solids. In rev-vdW-DF2's tests of this slab with Cl, CO and an adatom, a finer k-mesh than the energies' moved an energy of adsorption by up to 0.01 eV (0.9%), a wider cell (where the site was the same) by 0.05 eV (3.9%), and more held layers by 0.03 eV (2.3%), where the percentages are of those energies' mean size. Large adsorbates in the wide cell also shift the top atoms sideways, by up to 0.5 Å, which those tests don't cover. ", "method": "Plane-wave PAW DFT. rev-vdW-DF2 made the structures and vibrations, from starts that learned potentials proposed, and r²SCAN+rVV10, optB88-vdW and RPBE are single points on those structures. optB88-vdW is close kin to rev-vdW-DF2, so their agreement shows little, and RPBE has no dispersion, so it binds large fragments too weakly. A star marks what is adsorbed. Each fragment is alone in its cell on a clean face, where a film that grows is crowded and rough. Energies are electronic, with no zero-point energy unless they say so. The slab is Ni40Si40, with its lowest 32 atoms held, in a cell of 1.16 nm² by 25 Å, with a dipole correction. Its k-mesh is 2×2 shifted for structures and 3×3 shifted for energies, which are extrapolated from a Gaussian smearing of 0.2 eV. Each energy had a search for lower electronic states. rev-vdW-DF2's also tested for a magnet, and the other methods have spin only where it found one. Free molecules and solids were relaxed in rev-vdW-DF2 too, in cells and meshes of their own, and each method has one cutoff for them and the slab. Atoms count as bonded within 1.22 times the sum of their covalent radii plus 0.1 Å, and hollows of different stacking aren't told apart. Wavenumbers are with the slab held still, so by the reduced mass the stretch of a bond to one of its atoms is too low, by up to about half where that atom is much the lighter.", "search": "The learned potential PET-MAD relaxed 112 starts, which were made by bringing the free molecule down onto the face, so a form that lies behind a barrier isn't among them. It then tried 96 changes to the lowest. Another learned potential relaxed 144 more starts. DFT relaxed 5 of the proposed structures.", "known_errors": ["Against 9 binding energies of H, O and small molecules on Ru, Rh and Ir, derived from measurements, the mean absolute error was 0.33 eV (29% of the mean size) in rev-vdW-DF2, 0.49 (43%) in r²SCAN+rVV10, 0.33 (29%) in optB88-vdW and 0.29 (25%) in RPBE. In rev-vdW-DF2, all of them were too strong. RPBE's error is mostly that of NH₃ and two alkanes, which it binds too weakly or not at all. In rev-vdW-DF2, 7 differences between them of over 0.2 eV (0.61 on average) were 25% off, and 100% had the right sign. So rev-vdW-DF2 missed our pass mark (0.2 eV and 25%, with differences under 50% off and 85% right in sign). Trends between faces are barely tested. No measured case had a halogen, a precursor or a large ligand, or was on Mo or a compound.", "A random 75 early fragments were searched again, about three times as hard and from another seed. In rev-vdW-DF2 that found a state over 0.1 eV lower (3% of a mean formation energy) in 6 of them, by at most 0.8 eV. The larger ones among them had had about 50 to 65 starts on PET-MAD, where later ones have 112."], "adsorption_energy_eV": {"reaction": "SiF3I(g) → SiF3I*", "rev-vdW-DF2": -0.4, "r²SCAN+rVV10": -0.47, "optB88-vdW": -0.47, "RPBE": 0.23, "range": "0.70 eV, 178% of their mean size (0.07 eV without RPBE)", "signs": "differ, but only by RPBE's"}, "formation_energy_eV": {"reaction": "3 HF(g) + SiH4(g) + HI(g) → SiF3I* + 4 H2(g)", "rev-vdW-DF2": -4.83, "r²SCAN+rVV10": -5.2, "optB88-vdW": -5.07, "RPBE": -3.75, "range": "1.45 eV, 31% of their mean size (0.37 eV without RPBE)", "signs": "agree"}, "desorption": {"about": "Whole, by detailed balance with an ideal gas, assuming that every collision sticks with no barrier, on 15 sites a nm². It may react sooner. The adsorbate's atoms vibrate harmonically on a rigid slab, with imaginary modes and those under 50 cm⁻¹ raised to that, which understates the entropy of what is loosely bound.", "°C": [200, 300, 400], "rev-vdW-DF2_zero_point_change_on_adsorbing_eV": 0.01, "free_energy_of_adsorption_at_10_Pa_eV": {"rev-vdW-DF2": [0.81, 1.05, 1.29], "r²SCAN+rVV10": [0.75, 0.99, 1.22], "optB88-vdW": [0.75, 0.98, 1.22]}, "log10_rate_constant_per_s": {"rev-vdW-DF2": [12.4, 12.9, 13.3], "r²SCAN+rVV10": [11.7, 12.4, 12.8], "optB88-vdW": [11.7, 12.4, 12.8], "range": [0.7, 0.5, 0.5]}, "unbound_at_this_structure_or_too_weakly_bound_for_a_rate_in": ["RPBE"]}, "in_rev-vdW-DF2": {"bonded": "I to 1 Ni", "bonds_to_the_slab_Å": {"I5–Ni(s)": [2.83]}, "own_bonds_Å": {"F1–Si2": 1.58, "Si2–F3": 1.58, "Si2–F4": 1.58, "Si2–I5": 2.44}, "bader_charge_e": 0.01, "bader_charges_e": {"F1": -0.85, "Si2": 2.97, "F3": -0.83, "F4": -0.85, "I5": -0.42}, "work_function_eV": {"clean": 5.01, "with_it": 4.81}, "d_band_centre_of_the_bonded_atoms_when_clean_eV": -1.77, "largest_move_of_a_slab_atom_Å": 0.15, "wavenumbers_cm-1": "12 19 28 32 38 49 158 161 211 296 303 434 799 945 948", "poses_and_their_eV_above_it_on_the_structures_mesh": [["I to 1 Ni", 0.0], ["I to 1 Ni", 0.03]], "structure_Å": "F1 0.00 0.00 3.38; Si2 1.29 0.81 3.82; F3 1.26 0.99 5.39; F4 2.57 -0.02 3.43; I5 1.34 3.00 2.73; Ni(s) 1.92 2.28 0.05"}, "run_times": ["a search for a fragment's poses with the learned potential PET-MAD (85 atoms): 561 s on 16 vCPUs (Intel Xeon).", "relaxations with a learned potential, and not DFT (85 atoms): 22 s on one shared H100.", "rev-vdW-DF2 relaxation of a slab, 6 runs (80 to 85 atoms): 40 to 312 s each on 16 vCPUs (AMD EPYC, Intel Xeon).", "rev-vdW-DF2 single point on a slab, with a search for lower electronic states, 3 runs (80 to 85 atoms): 38 to 545 s each on 16 vCPUs (Intel Xeon).", "r²SCAN+rVV10 single point on a slab, with a search for lower electronic states, 2 runs (80 to 85 atoms): 183 to 477 s each on 16 vCPUs (AMD EPYC, Intel Xeon).", "optB88-vdW single point on a slab, with a search for lower electronic states, 2 runs (80 to 85 atoms): 35 to 85 s each on 16 vCPUs (AMD EPYC, Intel Xeon).", "RPBE single point on a slab, with a search for lower electronic states, 2 runs (80 to 85 atoms): 28 to 127 s each on 16 vCPUs (AMD EPYC, Intel Xeon).", "rev-vdW-DF2 force constants of an adsorbate by finite differences in the DFT code (85 atoms): 513 s on 16 vCPUs (Intel Xeon)."]}